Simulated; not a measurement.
{"formula": "AgBi3O2(PO4)2", "space_group": "P1", "property": "Seebeck coefficient against doping and temperature", "of": {"carriers": "holes"}, "method": {"name": "Boltzmann equation at a constant relaxation time, on r²SCAN's bands with spin–orbit coupling", "program": "The DFT code and BoltzTraP2 26.3.1", "known_error": "In our only tests with gaps over 1 eV in r²SCAN, on three oxides and TiCoSb, whose gaps reach 2.2 eV, it fell short of all 14 measured coefficients, typically by a third."}, "notes": ["BoltzTraP2 interpolated the bands from 467 k-points that symmetry leaves distinct, and misses further points near the edges by about 1 meV.", "Each mass is that of one parabolic band with as many holes and the same conductivity or Seebeck coefficient.", "While one sign of carrier conducts, the coefficient depends on how the relaxation time changes with energy, and not on its length. The second set of values has scattering in proportion to the density of states, which in doped crystals missed measurements by more, nearly always falling short, and sometimes had the wrong sign.", "The highest power factor is sought among the dopings of 10¹⁷ to 10²¹ per cm³ that give the coefficient the carriers' own sign, and leave the Fermi level within 0.5 eV of the gap.", "Doping only moves the Fermi level in the static crystal's bands, which is crude at 10²¹ per cm³. Phonon drag and polarons are left out, and whether the crystal can be so doped or so heated isn't calculated.", "The remaining notes are on the crystal's structure and ground state.", "r²SCAN puts Cu's and Ag's filled d levels too high, so such a compound's gap is typically 0.8 to 1.5 eV too narrow, and can close.", "With spin–orbit coupling a gap in r²SCAN is usually too narrow, so it needn't be nearer the real one than the gap without."], "caution": "Some of these results are doubtful; see the notes after them.", "values": {"net_doping_per_cm3": [1e+18, 1e+19, 1e+20, 1e+21], "seebeck_coefficient_microvolt_per_K": {"300 K": [677, 479, 285, 110], "600 K": [745, 547, 349, 152], "900 K": [766, 567, 369, 166]}, "seebeck_coefficient_with_scattering_by_density_of_states_microvolt_per_K": {"300 K": [612, 414, 224, 83], "600 K": [714, 516, 320, 139], "900 K": [751, 553, 355, 159]}, "seebeck_coefficient_by_axis_microvolt_per_K": {"best conducting": {"300 K": [685, 488, 293, 119], "600 K": [754, 556, 357, 159], "900 K": [772, 573, 375, 171]}, "second": {"300 K": [656, 457, 261, 70], "600 K": [705, 506, 307, 103], "900 K": [727, 528, 329, 124]}, "third": {"300 K": [619, 420, 223, 39], "600 K": [681, 483, 285, 89], "900 K": [718, 519, 321, 124]}}, "conductivity_over_relaxation_time_1e18_per_ohm_m_s": {"300 K": [0.0097, 0.097, 0.96, 8.4], "600 K": [0.0079, 0.079, 0.78, 7.1], "900 K": [0.0065, 0.065, 0.64, 5.9]}, "conductivity_over_relaxation_time_by_axis_1e18_per_ohm_m_s": {"best conducting": {"300 K": [0.023, 0.23, 2.3, 21], "600 K": [0.02, 0.2, 2.0, 19], "900 K": [0.017, 0.17, 1.7, 16]}, "second": {"300 K": [0.005, 0.05, 0.48, 3.6], "600 K": [0.0031, 0.031, 0.3, 2.3], "900 K": [0.0021, 0.021, 0.21, 1.6]}, "third": {"300 K": [0.0014, 0.014, 0.13, 0.62], "600 K": [0.00068, 0.0067, 0.064, 0.42], "900 K": [0.00043, 0.0042, 0.041, 0.31]}}, "fermi_level_below_the_valence_band_top_eV": {"300 K": [-0.14, -0.08, -0.02, 0.07], "600 K": [-0.34, -0.22, -0.1, 0.04], "900 K": [-0.55, -0.37, -0.19, 0.01]}, "conductivity_mass_in_electron_masses": {"300 K": [2.9, 2.9, 2.9, 3.3], "600 K": [3.6, 3.6, 3.6, 4.0], "900 K": [4.3, 4.3, 4.4, 4.8]}, "seebeck_mass_in_electron_masses": {"300 K": [4.2, 4.2, 4.2, 4.1], "600 K": [3.5, 3.5, 3.5, 3.1], "900 K": [2.7, 2.7, 2.7, 2.4]}, "highest_power_factor_over_relaxation_time_1e10_W_per_m_K2_s": {"300 K": 11, "600 K": 17, "900 K": 17}, "doping_at_that_power_factor_per_cm3": {"300 K": 5e+20, "600 K": 7e+20, "900 K": 7e+20}, "seebeck_coefficient_at_that_power_factor_microvolt_per_K": {"300 K": 156, "600 K": 185, "900 K": 194}, "gap_of_these_bands_eV": 2.19}, "structure": {"cell": {"a": 5.673, "b": 6.636, "c": 6.885, "alpha": 105.64, "beta": 109.56, "gamma": 99.34}, "sites": [["Ag", "1a", 0, 0, 0], ["Bi", "1a", 0.18, 0.5857, 0.072], ["Bi", "1a", 0.4304, 0.1922, 0.7336], ["Bi", "1a", 0.7499, 0.4104, 0.327], ["P", "1a", 0.3911, 0.6506, 0.6555], ["P", "1a", 0.8098, 0.9665, 0.4295], ["O", "1a", 0.2112, 0.6411, 0.4251], ["O", "1a", 0.2132, 0.5123, 0.7303], ["O", "1a", 0.3527, 0.3189, 0.064], ["O", "1a", 0.5036, 0.8876, 0.8157], ["O", "1a", 0.5965, 0.0818, 0.4408], ["O", "1a", 0.6054, 0.5406, 0.6436], ["O", "1a", 0.6696, 0.7254, 0.2754], ["O", "1a", 0.8249, 0.3502, 0.0138], ["O", "1a", 0.9751, 0.0839, 0.3334], ["O", "1a", 0.9912, 0.9746, 0.6555]], "relaxed_in": "r²SCAN", "starting_structure": "a guess, made by putting other elements into another crystal's structure, and relaxing or resizing it with learned potentials"}, "ground_state": {"method": "r²SCAN", "program": "dft", "energy_above_hull_meV_per_atom": 5, "magnetic_order": "none"}, "notes_on_the_results": {"notes": ["The bands have a gap of 2.19 eV, against a gap of 2.65 eV without spin–orbit coupling.", "Within 0.3 eV of their top, the valence bands have maxima at the zone-boundary point k = (0.5, 0, −0.5) (one valley). Here k is in the reciprocal axes of the conventional cell. Valleys with a barrier of under 15 meV between them count as one.", "The values without an axis are for grains of all orientations side by side. In so low a symmetry the axes are the conductivity's principal ones, which are found anew at each doping and temperature. It can conduct under 5% as well along the third as it does at best, so the coefficient there is of little use."]}, "run_times": {"this_property": ["r²SCAN+SOC single point with band energies, 4 runs (16 atoms, 48 k-points): from 47 s (bands at 91 k-points) to 91 s (bands at 155 k-points) on 16 vCPUs (AMD EPYC), summing to 4.5 min.", "BoltzTraP2, band interpolation and Boltzmann transport (16 atoms, 14 bands, 467 irreducible k-points): 12 s on 4 vCPUs (AMD EPYC).", "BoltzTraP2, band interpolation and search for valleys (16 atoms, 14 bands, 467 irreducible k-points): 7 s on 4 vCPUs (AMD EPYC).", "Together these used 73 vCPU-minutes."]}}